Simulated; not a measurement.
{"film": "amorphous In–Ga–Zn oxide (In:Ga:Zn = 1:3:6)", "defect": "one added H", "method": "Plane-wave PAW DFT in VASP 6.6.1, with the potentials In_d, Ga_d_GW, Zn, O and H, at 450 eV, in a periodic amorphous cell of about 72 metal atoms, made self-consistent at the one k-point (¼, ¼, ¼). Each run begins with a rough one in PBEsol, which in a charged cell gives a BRMIX warning, as it starts from neutral atoms. Every run is a single point at a structure that r²SCAN relaxed in our DFT code, in a cell that a learned potential had quenched. A defect's structure is a minimum from a search about one site. It needn't be the lowest there, nor its charge the stable one. The cell has one defect for about 100 O, and a uniform background cancels any charge. Its O are matched to the perfect film's by the least movement, which also names any vacant site, and a distance from the defect is from the nearest of that site and its H. r²SCAN and LAK are meta-GGAs, and HSE06 is a screened hybrid. A quadrupole coupling, as NMR sees it, is C_Q = eQV_zz/h, where V_zz is the largest principal value in size of the electric field gradient at the nucleus, with the atoms at rest and no spin. η is that tensor's asymmetry, from 0 to 1, and near 1 the sign of C_Q means little. Q is 2.85783 for ²H, −25.58 for ¹⁷O, 772 for ¹¹⁵In, 107 for ⁷¹Ga and 122 for ⁶⁷Zn, in mb (Pyykkö, Mol. Phys. 116, 1328, 2018), the last good to 8%. The cores are frozen, so their polarisation is left out. The atoms described are any H, any hydroxyl's O, the nearest metal to any H on metal and, where electrons are trapped, the nearby metal or pair of metals whose spheres gain most s electrons in r²SCAN. Beside an H, those must also match the metals that hold the electrons in our DFT code. If that leaves no O or no metal, the most changed one is added, which is that within 4 Å whose 1s level the defect moves most, up or down. In, Ga and Zn count as bonded to O within 2.65, 2.35 and 2.5 Å, and to H within 2.45, 2.2 and 2.25, and H to O within 1.3.", "film's_making": "The film is modelled by 8 cubic, periodic and stoichiometric cells of 154 atoms, with no surface and no hydrogen of their own. A learned potential cooled each from a melt, at 10 K/ps from 1,900 to 700 K, at no pressure. r²SCAN relaxed the cells to zero pressure, though a cube keeps a shear stress of about 1 GPa, and aged them: it put a vacancy (neutral, and +2) or a proton at each O, or a hydride beside each metal atom, relaxed, undid that and relaxed again, and kept any form that was over 0.04 eV lower with no O–O or metal–metal bond. A wider search can still find lower ones. A sputtered or ALD film isn't made so, and its structure may differ.", "known_errors": "Against PySCF's r²SCAN with all electrons in 11 small molecules, the gradients at In, Ga and Zn were on average 10 to 12% too small with the usual potentials, and 2 to 4% with semicore ones, which free the next s and p shells. With either they were about 4% too small at O, and 3% too large at H. In four cells of amorphous InGaZnO₄, semicore potentials raised In's by 10%, Ga's by 9% and Zn's by 4%. No value here is corrected for that. In five defects' cells with the usual potentials, a cutoff of 600 eV or four k-points moved an element's in r²SCAN by under 1% on average. No larger cell was tried, and no second code has repeated a film.", "lab_check": "Against seven measured couplings of Zn, Ga and O in crystalline oxides and hydroxides, r²SCAN's median miss was 20%, which misses our bar of 15%, LAK's 20% and HSE06's 18%. r²SCAN's were 20 to 26% too small at three Ga, 43% at the one Zn, and up to 17% too large at three O. With semicore potentials, which we tried afterwards, its median miss was 18%. We found none at In or H, or in a film.", "series": "Quadrupole couplings: added H atoms in amorphous In–Ga–Zn oxide (In:Ga:Zn = 1:3:6)", "cell": {"name": "cell 6, site 112", "atoms_with_no_defect": "In7 Ga21 Zn42 O84", "side_Å": 12.43, "film's_density_g/cm³": 5.44}, "charge": "−1", "hydrogen_is": "H on metal", "atoms_within_4_Å_of_the_defect_or_described_below,_by_their_numbers_in_this_cell,_xyz_in_Å": "H 154: 0.00 0.00 0.00; Zn 33: 0.09 -1.31 -0.85; Zn 56: -0.17 1.63 -0.92; O 152: -1.38 1.74 0.78; Zn 63: -2.68 0.51 -0.32; O 107: 0.88 -2.67 0.33; O 97: 1.40 -0.65 -2.39; O 95: -1.74 1.03 -2.01; O 72: 1.19 1.15 2.32; O 118: 1.73 1.92 -1.22; Ga 10: -0.61 1.37 2.47; O 112: -2.85 -1.29 0.32; O 86: -0.97 -1.81 -2.41; Zn 44: -0.72 -0.11 -3.23; Ga 11: 2.65 0.70 -2.18; Zn 34: -2.12 -2.28 1.75; Zn 30: 2.43 -0.27 2.64; O 93: 3.56 -0.89 1.17; O 89: -0.30 3.74 -1.13", "about_this_form": ["This form came from a search for H on metal, which usually isn't the lowest at this charge: in r²SCAN a hydroxyl beside a metal–metal bond is often lower.", "The film doesn't go back once this defect is undone, so its changes include a lasting rearrangement."], "nuclei": [{"nucleus": "²H of atom 154", "is": "an H on metal", "neighbours_(and_how_many_O_each_metal_has)": "Zn at 1.57 Å (3 O), Zn at 1.88 Å (4 O); nearest O at 2.35 and 2.83 Å", "C_Q_MHz": {"r²SCAN": 0.065, "LAK": 0.068, "HSE06": 0.066}, "η": {"r²SCAN": 0.32, "LAK": 0.32, "HSE06": 0.34}}, {"nucleus": "¹⁷O of atom 112", "is": "the most changed O within 4 Å", "neighbours_(and_how_many_O_each_metal_has)": "Ga at 1.88 Å (5 O), Zn at 1.88 Å (4 O), Zn at 1.92 Å (4 O)", "from_the_defect_Å": 3.15, "in_the_perfect_film": "Ga at 1.96 Å (5 O), Zn at 1.96 Å (4 O), Zn at 1.98 Å (4 O), Zn at 2.06 Å (4 O)", "moved_from_there_Å": 0.18, "in_the_perfect_film_in_r²SCAN": {"C_Q_MHz": 3.28, "η": 0.54}, "C_Q_MHz": {"r²SCAN": 5.79, "LAK": 5.48, "HSE06": 5.95}, "η": {"r²SCAN": 0.09, "LAK": 0.1, "HSE06": 0.11}}, {"nucleus": "⁶⁷Zn of atom 33", "is": "the nearest metal to an H on metal", "neighbours": "O at 1.95, 1.97 and 2.12 Å; H at 1.57 Å; nearest metal Zn at 2.79 Å", "from_the_defect_Å": 1.57, "in_the_perfect_film": "O at 1.89, 2.06, 2.06 and 2.06 Å; nearest metal Zn at 2.72 Å", "moved_from_there_Å": 1.41, "in_the_perfect_film_in_r²SCAN": {"C_Q_MHz": 30.4, "η": 0.63}, "C_Q_MHz": {"r²SCAN": 28.2, "LAK": 28.8, "HSE06": 29.2}, "η": {"r²SCAN": 0.68, "LAK": 0.67, "HSE06": 0.7}}], "other_atoms_within_4_Å": {"columns": "the atom (and its neighbours), its distance from the defect in Å, C_Q in MHz in the perfect film in r²SCAN, the same here in r²SCAN, LAK and HSE06, and η here in r²SCAN", "rows": ["Zn 56 (4 O and 1 H, was 4 O) 1.88 -24.0 -18.8 -19.0 -19.6 0.50", "O 152 (InGaZn2) 2.36 3.42 4.05 3.90 4.16 0.53", "Zn 63 (4 O) 2.74 17.4 18.8 19.2 19.3 0.65", "O 107 (InGaZn2) 2.83 -2.42 2.53 2.36 2.69 0.37", "O 97 (Ga2Zn2, was Ga2Zn) 2.85 4.72 2.81 -2.68 2.96 0.99", "O 95 (Zn4) 2.85 -2.69 2.90 2.75 3.00 0.49", "O 72 (GaZn2) 2.85 4.91 5.06 4.74 5.20 0.49", "O 118 (GaZn2) 2.85 4.21 -4.24 -3.96 -4.44 0.94", "Ga 10 (4 O) 2.89 17.6 16.6 16.6 17.3 0.43", "O 86 (GaZn2) 3.17 5.36 5.32 5.05 5.44 0.26", "Zn 44 (4 O) 3.31 27.6 41.5 42.1 42.1 0.58", "Ga 11 (4 O) 3.50 18.6 16.8 16.9 17.7 0.84", "Zn 34 (4 O) 3.57 34.6 34.3 34.8 34.9 0.74", "Zn 30 (4 O) 3.60 24.2 27.4 28.0 28.0 0.36", "O 93 (In2Zn2) 3.85 -1.68 1.84 1.69 -1.98 0.99", "O 89 (InZn3) 3.92 2.80 2.95 2.82 3.07 0.58"]}, "run_times": ["r²SCAN ground state, with core levels and field gradients, in VASP, 2 runs (154 to 155 atoms): 434 to 490 s each on 16 vCPUs (AMD EPYC, Intel Xeon).", "LAK ground state, with core levels and field gradients, in VASP (155 atoms): 673 s on 16 vCPUs (Intel Xeon).", "HSE06 ground state, with core levels and field gradients, in VASP (155 atoms): 2,471 s on 16 vCPUs (Intel Xeon)."]}